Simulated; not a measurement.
{"formula": "La4YAs5", "space_group": "I4/m", "property": "electric field gradients and quadrupole couplings", "method": {"name": "r²SCAN+rVV10", "program": "dft", "known_error": "In our tests on 74 crystals, 83 quadrupole couplings of various elements lay typically 10% from the measured ones, and within 25% four times in five, though small ones can be far off."}, "notes": ["The gradients are for atoms at rest. Vzz is the tensor's principal value of largest size. A coupling is the size of eQVzz/h, for the isotope's tabulated quadrupole moment Q (Stone, IAEA, INDC(NDS)-0833, 2021). A site's number counts its element's sites in the structure's order."], "caution": "Some of these results are doubtful; see the notes after them.", "values": {"sites": {"La": {"Vzz_1e21_V_per_m2": 1.79, "asymmetry": 0.12, "isotope": "139La", "quadrupole_coupling_size_MHz": 8.92, "highest_NQR_line_MHz": 1.91}, "Y": {"Vzz_1e21_V_per_m2": 2.59, "asymmetry": 0.0}, "As1": {"Vzz_1e21_V_per_m2": 5.08, "asymmetry": 0.0, "Vzz_axis": "along c (towards a neighbouring Y)", "isotope": "75As", "quadrupole_coupling_size_MHz": 38.2, "highest_NQR_line_MHz": 19.1}, "As2": {"Vzz_1e21_V_per_m2": 1.85, "asymmetry": 0.09, "Vzz_axis": "at right angles to c (along its bonds to La and Y)", "isotope": "75As", "quadrupole_coupling_size_MHz": 13.9, "highest_NQR_line_MHz": 6.97}}}, "structure": {"cell": {"a": 9.648, "c": 6.114}, "sites": [["La", "8h", 0.2008, 0.4017, 0], ["Y", "2a", 0, 0, 0], ["As", "2b", 0, 0, 0.5], ["As", "8h", 0.0975, 0.7072, 0]], "relaxed_in": "r²SCAN+rVV10", "starting_structure": "a calculated one from the Alexandria database"}, "ground_state": {"method": "r²SCAN+rVV10", "program": "dft", "energy_above_hull_meV_per_atom": 18, "magnetic_order": "none"}, "notes_on_the_results": {"notes": ["By Löwdin's projections, As1's p orbital along the axis of Vzz holds 1.35 electrons, and the two across it 1.33 each on average; As2's p orbital along the axis of Vzz holds 1.34 electrons, and the two across it 1.33 each on average. These counts move charge from anions to cations, so they compare only between sites with like neighbours, and to about 0.03 electron. In our tests an imbalance of under 0.2 electron followed the gradient poorly.", "At La and Y, a coarser mesh of k-points may change the gradient by up to a quarter, or by 0.04 × 10²¹ V/m² where it is small.", "The remaining notes are on the crystal's structure and ground state.", "The ground state's bands, in r²SCAN+rVV10, touch or overlap only slightly, and that functional can close a real gap."]}, "run_times": {"this_property": ["r²SCAN+rVV10 single point with electric field gradients, 2 runs (10 atoms): 17 s (768 k-points) and 25 s (1,440 k-points) on 16 vCPUs (AMD EPYC).", "r²SCAN+rVV10 single point (10 atoms, 320 k-points): 16 s on 16 vCPUs (AMD EPYC).", "Together these used 15 vCPU-minutes."]}}